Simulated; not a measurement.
{"formula": "Na2I3Br6", "space_group": "C2/c", "property": "plasma frequency and Fermi velocity", "method": {"name": "r²SCAN+rVV10", "program": "The DFT code and BoltzTraP2 26.3.1", "known_error": "In our tests on 28 metals, its plasma frequencies missed the measured ones by 13% in the median and were mostly too high, most of all in the magnets Fe and FeSn, at 1.7 and 2.6 times the measured."}, "notes": ["BoltzTraP2 interpolated the bands from 1530 irreducible k-points. The sums over the Fermi surface are at 300 K, without spin–orbit coupling. The plasma frequency is Drude's, unscreened. All electrons are taken to have one mean free path λ, which isn't calculated. Correlations that make electrons heavier are left out."], "caution": "Some of these results are doubtful; see the notes after them.", "values": {"plasma_frequency_eV": 1.61, "rms_fermi_velocity_1e5_m_per_s": 3.19, "resistivity_times_mean_free_path_1e-16_ohm_m2": 63.2, "lowest_plasma_frequency_eV": 0.44, "highest_plasma_frequency_eV": 2.69, "resistivity_times_mean_free_path_along_best_axis_1e-16_ohm_m2": 23.4, "resistivity_times_mean_free_path_along_worst_axis_1e-16_ohm_m2": 670}, "structure": {"cell": {"a": 11.598, "b": 7.748, "c": 17.209, "beta": 102.75}, "sites": [["Na", "8f", 0.0817, 0.253, 0.0032], ["I", "4e", 0, 0.0629, 0.25], ["I", "8f", 0.1676, 0.4367, 0.7538], ["Br", "8f", 0.0645, 0.0657, 0.4095], ["Br", "8f", 0.1222, 0.4251, 0.5937], ["Br", "8f", 0.2197, 0.4607, 0.9132]], "relaxed_in": "r²SCAN+rVV10", "starting_structure": "a calculated one from the Alexandria database"}, "ground_state": {"method": "r²SCAN+rVV10", "program": "dft", "energy_above_hull_meV_per_atom": 48, "magnetic_order": "none"}, "notes_on_the_results": {"notes": ["The plasma frequency is 2.69 eV along a, 0.63 normal to the ab plane and 0.44 along b, with a root mean square of 1.61. On their own k-mesh, these sums have 0.34 states per eV and atom at the Fermi level.", "The resistivity times λ is 23.4 × 10⁻¹⁶ Ω m² along a, 309 normal to the ab plane and 670 along b, with a harmonic mean of 63.2.", "Its free electrons move almost only along one direction. Such a metal often opens a gap by a Peierls distortion, which needs a larger cell or less symmetry than the relaxation allows.", "The remaining notes are on the crystal's structure and ground state.", "The ground state's Fermi level lies about 0.4 eV below a gap of about 1.0 eV, with 2 holes between them for every 22 atoms.", "In our runs, under 1% of the halogen-rich crystals that began from a measured structure were metals without moments. So the real crystal may distort, split its valences or take moments, and have a gap, though HSE06 seldom opened one in such a metal's own structure."]}, "run_times": {"this_property": ["r²SCAN+rVV10 single point with band energies, 10 runs (22 atoms, 72 k-points): from 20 s (bands at 32 k-points) to 2.6 min (bands at 765 k-points) on 16 vCPUs, summing to 14 min.", "BoltzTraP2, band interpolation and Boltzmann transport, 5 runs (22 atoms, 6 bands): from 2 s (32 irreducible k-points) to 9 s (1,530 irreducible k-points) on 4 vCPUs, summing to 18 s.", "Together these used 3.8 vCPU-hours."]}}